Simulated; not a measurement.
{"formula": "YNi9Cu2", "space_group": "P4/mbm", "property": "orbital make-up of the electronic states", "method": {"name": "r²SCAN, with Löwdin's projections of the states", "program": "our DFT code", "known_error": "In our tests on 61 crystals, our DFT code and VASP agreed within 0.05 eV on a centre and 1 point on a share nine times in ten, but another choice of orbitals often changes a share by 10 to 60% of itself, and typically moves a centre by 0.1 eV, or by 0.3 for an early metal's d and 0.7 for a metal's p."}, "notes": ["Our DFT code projects the states on free atoms' orbitals, made orthogonal by Löwdin's method, and our own script averages over energy, so counts and shares are approximate.", "A shell's centre is the mean energy of the middle 80% of its filled states, over all its element's atoms, and its marks are the means around their 10% and 90% points. Its count includes its share of the bonds, so a formally empty shell has one too.", "Energies are from the Fermi level, and states are counted down to −12 eV, or −17 for Y 4d. A shell may have gaps between its marks, so its centre is a mean and needn't be a level. Weight in a distant band can pull a mark far out, and the centre too.", "Densities of states are of both spins, and are converged to about 5%, except beside narrow peaks and in dips. Those at the Fermi level are averaged over about 0.1 eV, so beside a steep edge they take in its tail.", "The rest of the states lies in shells that aren't named, such as most elements' outer s, or in no orbital, as between the atoms. Most metals' empty p shells aren't projected on, so their neighbours' counts and shares take in part of that weight.", "The d shell of Y is wide enough to take in part of the neighbours' states, so its weight in the filled states and at the Fermi level can be too high.", "The remaining notes are on the crystal's structure and ground state.", "r²SCAN can give a metal moments that are too large, or that the real one lacks, and can choose the wrong order."], "values": {"filled_shells": {"Y 4d": {"electrons_per_atom": 2.3, "centre_eV": -2.89, "lower_mark_eV": -5.3, "upper_mark_eV": -0.7}, "Ni 3d": {"electrons_per_atom": 8.8, "centre_eV": -2.26, "lower_mark_eV": -4.1, "upper_mark_eV": -0.8}, "Cu 3d": {"electrons_per_atom": 9.8, "centre_eV": -2.72, "lower_mark_eV": -4.0, "upper_mark_eV": -1.3}}, "states_at_the_fermi_level_per_eV_per_atom": 0.56, "mean_states_per_eV_per_atom_in_ranges_from_the_fermi_level": {"−1.5 to 0 eV": 1.7, "−0.3 to 0 eV": 0.62, "0 to 0.3 eV": 0.83, "0 to 1.5 eV": 0.59}, "shares_at_the_fermi_level_percent": {"Ni 3d": 79, "Y 4d": 4, "Cu 3d": 3, "the rest": 14}, "states_at_the_fermi_level_per_eV_per_atom_of_its_element": {"Y 4d": 0.3, "Ni 3d": 0.59, "Cu 3d": 0.095}}, "structure": {"cell": {"a": 7.919, "c": 4.665}, "sites": [["Y", "2a", 0, 0, 0], ["Ni", "2c", 0, 0.5, 0.5], ["Ni", "8j", 0.066, 0.2113, 0.5], ["Ni", "8k", 0.1785, 0.6785, 0.239], ["Cu", "4g", 0.3856, 0.8856, 0]], "relaxed_in": "r²SCAN", "starting_structure": "a calculated one from the Alexandria database"}, "ground_state": {"method": "r²SCAN", "program": "our DFT code", "energy_above_hull_meV_per_atom": 25, "magnetic_order": "ferromagnetic"}, "notes_on_the_results": {"notes": ["Within 1.5 eV of the Fermi level the density of states, per eV and atom and averaged over about 0.1 eV, is highest (2.81) at −1.05 eV. Within 1.5 eV of the Fermi level it is lowest (0.39) at +1.05 eV."]}, "run_times": {"this_property": ["Our DFT code, r²SCAN single point with density of states (24 atoms, 200 k-points, 1,134-point k-mesh for the density of states, spin-polarised): 97 s on 16 vCPUs (AMD EPYC)."]}}